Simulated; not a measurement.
{"formula": "NaMgBeF5", "space_group": "C2/c", "property": "spin–orbit splittings at the band edges", "method": {"name": "r²SCAN with spin–orbit coupling", "program": "dft", "known_error": "In our tests on 11 semiconductors with no atom heavier than tellurium, r²SCAN's split-off energies were typically 5% under the measured ones (in Carrier and Wei, arXiv:cond-mat/0403409), while its gaps are usually too narrow, and its spin splittings have had only one test against measurement (Sakano et al., arXiv:1205.3005)."}, "notes": ["The bands, and so the gap, were made self-consistent with spin–orbit coupling, with no atom moved.", "The crystal has an inversion, which with time reversal keeps every level twofold, so no band's spins are split.", "Coordinates of k are in the reciprocal axes of the conventional cell.", "The remaining notes are on the crystal's structure and ground state.", "The gap of a halide in r²SCAN is typically 25 to 35% too narrow, by our tests."], "values": {"r²SCAN_gap_without_the_coupling_eV": 8.12, "r²SCAN_gap_with_the_coupling_eV": 8.12, "valence_top_at": "near k = (0.33, 0, −0.17)", "conduction_bottom_at": "Γ", "valence_spin_splitting_meV": 0, "valence_spin_splitting_coefficient_α_eV_Å": 0, "conduction_spin_splitting_meV": 0, "conduction_spin_splitting_coefficient_α_eV_Å": 0}, "structure": {"cell": {"a": 6.472, "b": 8.521, "c": 7.062, "beta": 113.82}, "sites": [["Na", "4e", 0, 0.3369, 0.25], ["Mg", "4a", 0, 0, 0], ["Be", "4e", 0, 0.6819, 0.25], ["F", "4e", 0, 0.0818, 0.25], ["F", "8f", 0.1058, 0.2121, 0.6325], ["F", "8f", 0.1772, 0.4295, 0.9081]], "relaxed_in": "r²SCAN", "starting_structure": "a calculated one from the Alexandria database"}, "ground_state": {"method": "r²SCAN", "program": "dft", "energy_above_hull_meV_per_atom": 0, "magnetic_order": "none"}, "notes_on_the_results": {"notes": ["Without the coupling, neither edge is a threefold level that lies clear of the other bands, so no split-off energy is given."]}, "run_times": {"this_property": ["r²SCAN+SOC single point with band energies (16 atoms, 48 k-points, with a search for the band edges over many further k-points): 11 s on 16 vCPUs (AMD EPYC)."]}}